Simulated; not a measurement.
{"formula": "NaTlFeBr5", "space_group": "C2/c", "property": "orbital make-up of the electronic states", "method": {"name": "r²SCAN+U+rVV10 (U = 2.5 eV on Fe), with Löwdin's projections of the states", "program": "our DFT code", "known_error": "In our tests on eleven compounds of Cr to Ni, VASP's U, which acts on other orbitals than our DFT code's, gave the d states 1 to 9 points more of the valence edge, in one made the lowest empty state another band's, and moved the d states' centre up by up to 0.4 eV and the anion's p down by up to 0.6 in the five where those were compared, while another choice of orbitals often changes a share by 10 to 60% of itself."}, "notes": ["Our DFT code projects the states on free atoms' orbitals, made orthogonal by Löwdin's method, and our own script averages over energy, so counts and shares are approximate.", "A shell's centre is the mean energy of the middle 80% of its filled states, over all its element's atoms, and its marks are the means around their 10% and 90% points. Its count includes its share of the bonds, so a formally empty shell has one too.", "Energies are from the valence-band top, and states are counted down to −12 eV, or −17 for Tl 6s, Tl 6p and Br 4p. A shell may have gaps between its marks, so its centre is a mean and needn't be a level. Weight in a distant band can pull a mark far out, and the centre too.", "The U lowers the filled states of the shell that it acts on and raises the empty ones, so these figures depend on its size.", "The shares of the highest filled and the lowest empty state are means over any states that are degenerate with them. Those within 0.3 eV can differ, since a flatter band nearby can outweigh that state.", "The rest of the states lies in shells that aren't named, such as most elements' outer s, or in no orbital, as between the atoms. Most metals' empty p shells aren't projected on, so their neighbours' counts and shares take in part of that weight.", "These states are calculated without spin–orbit coupling, which would split Br 4p and Tl 6p.", "The remaining notes are on the crystal's structure and ground state.", "In our tests on five chlorides and bromides, the gap in r²SCAN with a U was up to 1.5 eV too narrow.", "r²SCAN+U+rVV10 can choose the wrong magnetic order, or give one to a crystal that really has none."], "structure": {"cell": {"a": 9.514, "b": 12.628, "c": 9.616, "beta": 113.82}, "sites": [["Na", "4a", 0, 0, 0], ["Tl", "4e", 0, 0.3311, 0.25], ["Fe", "4e", 0, 0.6728, 0.25], ["Br", "4e", 0, 0.0946, 0.25], ["Br", "8f", 0.1253, 0.2202, 0.6334], ["Br", "8f", 0.1714, 0.4329, 0.9481]], "relaxed_in": "r²SCAN+U+rVV10 (U = 2.5 eV on Fe)", "starting_structure": "a calculated one from the Alexandria database"}, "values": {"filled_shells": {"Tl 6s": {"electrons_per_atom": 2.0, "centre_eV": -3.22, "lower_mark_eV": -4.3, "upper_mark_eV": -0.1}, "Tl 6p": {"electrons_per_atom": 0.8, "centre_eV": null, "lower_mark_eV": null, "upper_mark_eV": -0.5}, "Fe 3d": {"electrons_per_atom": 5.9, "centre_eV": -5.81, "lower_mark_eV": -6.5, "upper_mark_eV": -1.8}, "Br 4p": {"electrons_per_atom": 5.5, "centre_eV": -1.55, "lower_mark_eV": -3.3, "upper_mark_eV": -0.3}}, "shares_within_0.3_eV_of_the_valence_band_top_percent": {"Br 4p": 86, "Tl 6s": 9, "Fe 3d": 2, "Tl 6p": 2, "the rest": 2}, "shares_within_0.3_eV_of_the_conduction_band_bottom_percent": {"Fe 3d": 77, "Br 4p": 19, "Tl 6p": 1, "the rest": 2}, "shares_of_the_highest_filled_state_percent": {"Br 4p": 85, "Tl 6s": 10, "Tl 6p": 2, "Fe 3d": 1, "the rest": 1}, "shares_of_the_lowest_empty_state_percent": {"Fe 3d": 74, "Br 4p": 22, "Tl 6p": 1, "the rest": 3}}, "ground_state": {"method": "r²SCAN+U+rVV10", "program": "our DFT code", "energy_above_hull_meV_per_atom": 63, "magnetic_order": "antiferromagnetic"}, "notes_on_the_results": {"notes": ["Part of Tl 6p lies far down, among the s bands, which pull its lower mark down to −14.1 eV, and can pull its centre too, which comes out at −3.89 eV, so neither is given as a value."]}, "run_times": {"this_property": ["Our DFT code, r²SCAN+U+rVV10 single point with density of states (32 atoms, 36 k-points, 192-point k-mesh for the density of states, spin-polarised): 7.2 min on 16 vCPUs (Intel Xeon)."]}}